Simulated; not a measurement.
{"formula": "C4H16Cl2CuN4O8", "space_group": "P-1", "property": "band gap", "method": {"name": "HSE06, without phonons or spin–orbit coupling", "program": "dft", "known_error": "In our tests on nine magnetic oxides of copper, HSE06's gap was always wider than the measured one, by 1.4 eV on average."}, "notes": ["The least direct gap is taken within one spin.", "HSE06's band edges were sought on its k-mesh, at points where the ground state's bands lie at or near their edges, and where its own levels pointed to a narrower gap. So a place that symmetry doesn't fix is usually taken from those bands, and is only rough.", "Excitations within a partly filled d shell can absorb light far below this gap.", "Coordinates of k are in the reciprocal axes of the conventional cell.", "The remaining notes are on the crystal's structure and ground state.", "r²SCAN+rVV10 can choose the wrong magnetic order, or give one to a crystal that really has none."], "caution": "The crystal's structure or ground state is in some doubt; see the notes after the results.", "structure": {"cell": {"a": 5.561, "b": 7.616, "c": 7.812, "alpha": 74.18, "beta": 79.67, "gamma": 75.87}, "sites": [["N", "2i", 0.0999, 0.2478, 0.9034], ["N", "2i", 0.1107, 0.9546, 0.2444], ["H", "2i", -0.0372, 0.348, 0.9468], ["H", "2i", -0.0106, 0.0455, 0.31], ["H", "2i", 0.0879, 0.7416, 0.4869], ["H", "2i", 0.1378, 0.4309, 0.6439], ["H", "2i", 0.2602, 0.2521, 0.9465], ["H", "2i", 0.2701, 0.6693, 0.2983], ["H", "2i", 0.284, 0.9807, 0.2347], ["H", "2i", 0.2957, 0.1959, 0.6607], ["Cu", "1a", 0, 0, 0], ["C", "2i", 0.0992, 0.7602, 0.3426], ["C", "2i", 0.1251, 0.2862, 0.7061], ["O", "2i", 0.2535, 0.3486, 0.2543], ["O", "2i", 0.3461, 0.5751, 0.8432], ["O", "2i", 0.3927, 0.8419, 0.6097], ["O", "2i", 0.4362, 0.839, 0.9062], ["Cl", "2i", 0.4812, 0.7244, 0.775]], "relaxed_in": "r²SCAN+rVV10", "starting_structure": "a measured one from the Crystallography Open Database"}, "values": {"band_gap_eV": 3.97, "gap_type": "between opposite spins", "valence_top_at": "zone-boundary point k = (0, 0.5, 0.5)", "conduction_bottom_at": "near k = (0.44, −0.17, 0.22)", "least_direct_gap_eV": 5.14, "least_direct_gap_at": "zone-boundary point k = (0.5, 0.5, 0)", "sizes_of_the_largest_moments_within_atomic_spheres_μB": {"Cu": 0.69}}, "ground_state": {"method": "r²SCAN+rVV10", "program": "dft", "energy_above_hull_meV_per_atom": 600, "band_gap_eV": 1.77, "magnetic_order": "ferromagnetic", "kind_of_order_is_decided_in_this_method": false}, "notes_on_the_results": {"notes": ["The valence top is in the majority spin, and the conduction bottom in the other.", "The remaining notes are on the crystal's structure and ground state.", "Its volume ends 8% smaller than in the measured structure from which it began. The calculation leaves out thermal and zero-point expansion.", "The magnetic order is undecided, since the lowest states are too close to rank with confidence.", "The gap depends on the order: in r²SCAN+rVV10 and on the same k-points, another state, with opposed spins and no net moment, has a gap that is 0.05 eV wider."]}, "run_times": {"this_property": ["HSE06 single point with band energies (35 atoms, 24 k-points, bands at 7 k-points, spin-polarised): 32 s on 16 vCPUs (AMD EPYC)."]}}